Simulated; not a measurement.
{"formula": "Cs2Pu3O8(SeO3)2", "space_group": "P-1", "property": "refractive index and optical absorption", "method": {"name": "r²SCAN by independent particles, moved to HSE06's gap, without excitons, local fields, phonons or spin–orbit coupling", "program": "dft", "known_error": "We have no test on magnets, and in our tests on 54 other crystals with direct gaps over 1.2 eV, it missed the refractive index measured below the gap by 3% on average."}, "notes": ["Spin–orbit coupling, which is left out, splits a partly filled f shell, and may change the gap and this spectrum markedly.", "The onsets share the error of HSE06's gap. We have no test on such magnets, and in our tests on four magnetic dioxides of actinides HSE06 missed the measured gap by 0.3 eV on average.", "The remaining notes are on the crystal's structure and ground state.", "A partly filled 5f shell has several states in r²SCAN, and a calculation can end in one that is up to 0.1 eV per atom above the lowest, with another gap and another ranking of the magnetic orders.", "r²SCAN puts the filled 5f levels of plutonium too high and the empty ones too low, so the real gap may be much wider than r²SCAN's, as it was by 1.5 to 2 eV in our tests of three dioxides.", "r²SCAN can choose the wrong magnetic order, or give one to a crystal that really has none."], "caution": "Some of these results are doubtful; see the notes after them.", "values": {"refractive_index_at_long_wavelengths": 1.87, "electronic_permittivity": 3.49, "refractive_index_at_589_nm": 1.94, "refractive_index_at_589_nm_by_polarisation": {"at 9° from c": 1.88, "at 48° from b": 1.94, "at 25° from a": 2.0}, "birefringence_at_long_wavelengths": 0.098, "birefringence_at_589_nm": 0.116, "abbe_number": 11, "onset_of_direct_absorption_at_1_per_μm_eV": 2.87, "onset_above_band_gap_eV": 0.13, "onset_of_direct_absorption_at_10_per_μm_eV": 3.0, "direct_absorption_at_589_nm_per_μm": 0, "efficiency_of_an_ideal_solar_cell_0.5_μm_thick_by_direct_absorption_percent": 5.8}, "structure": {"cell": {"a": 6.924, "b": 7.654, "c": 8.723, "alpha": 112.08, "beta": 99.41, "gamma": 101.41}, "sites": [["Cs", "2i", 0.2825, 0.6597, 0.1938], ["Pu", "1a", 0, 0, 0], ["Pu", "2i", 0.4058, 0.8049, 0.7803], ["Se", "2i", 0.1451, 0.3167, 0.4315], ["O", "2i", 0.0374, 0.7133, 0.7429], ["O", "2i", 0.0705, 0.1845, 0.9267], ["O", "2i", 0.2768, 0.5542, 0.4962], ["O", "2i", 0.3135, 0.969, 0.0171], ["O", "2i", 0.281, 0.1851, 0.3143], ["O", "2i", 0.3683, 0.9756, 0.6954], ["O", "2i", 0.4336, 0.6231, 0.8552]], "relaxed_in": "r²SCAN", "starting_structure": "a guess, made by putting other elements into another crystal's structure, and relaxing or resizing it with learned potentials"}, "ground_state": {"method": "r²SCAN", "program": "dft", "energy_above_hull_meV_per_atom": 0, "magnetic_order": "ferromagnetic", "kind_of_order_is_decided_in_this_method": false}, "notes_on_the_results": {"notes": ["Every transition is moved up by 1.64 eV, which makes the least direct gap 2.81 eV, as in HSE06. The band gap in HSE06 is 2.74 eV, and without phonons nothing is absorbed between the two.", "The transition across r²SCAN's least direct gap, at Γ, is forbidden or nearly so: its Kane energy 2|p|²/m is under 0.01 eV. No transition at that point up to 3.0 eV higher has a mean Kane energy of 1 eV.", "Some polarisation reaches 1 per μm at 2.83 eV, and at 3.86 eV all of them do, a spread of 1.03 eV. The first polarisation lies at 55° from c and the last at 18° from b, 83° apart. In between, the strongest absorption falls back to 1.2 per μm, at 2.92 eV.", "Up to 10 eV, the mean ε₂, smoothed by 0.1 eV, has peaks of 1.1 at 3.2 eV, 1.8 at 4.3 eV and 3.3 at 7.5 eV.", "Sunlight (AM1.5G) offers 3.6 mA/cm² above the band gap of 2.74 eV, of which a film 500 nm thick on a mirror, with no reflection at its front, absorbs 2.6 by direct transitions. With only the radiative loss of a perfect absorber with that gap, a film's efficiency would be 5.8%. That is as uncertain as the absorption near the edge.", "The shift exceeds the gap that it corrects, so the strength of the absorption near the edge is uncertain. Where that absorption is strong, the index is uncertain too, even at long wavelengths. In a magnet one shift for all transitions is crude, and those within an ion's own shell, which colour many such crystals, are missing. Local fields, which are strong in a molecule or a molecular ion, would lower the index most along its bonds, and can halve the birefringence. With Pu, spin–orbit coupling could lower the edge by anything from almost nothing to about 1.2 eV, and no value from this spectrum is corrected for that. If p, d or f levels of Pu form a band edge, spin–orbit coupling mixes them, which can brighten a weak or forbidden transition, though not one that parity forbids, and can shrink the spread between polarisations. r²SCAN misplaces the f levels of Pu, so the transitions from or to them are unreliable.", "The remaining notes are on the crystal's structure and ground state.", "The crystal's relaxation moved far from the starting structure.", "The ground state's moments on plutonium are the spins alone, without the orbital moments that spin–orbit coupling brings. The real moments on plutonium, and their order, may be quite different, or they may vanish.", "The magnetic order is undecided, since the lowest states are too close to rank with confidence."]}, "run_times": {"this_property": ["HSE06 single point with band energies, 2 runs (21 atoms, 3×3×3 k-mesh, bands at 9 k-points, spin-polarised): 23 to 34 min each on 16 vCPUs (Intel Xeon).", "PBEsol+U single point, 2 runs (21 atoms, 8 k-points, spin-polarised): 41 s to 5.2 min each on 4 vCPUs (Intel Xeon).", "PBEsol+U search for the lowest filling of the orbitals (21 atoms, 8 k-points, spin-polarised, light settings): 9.7 min on 4 vCPUs (Intel Xeon).", "r²SCAN single point with independent-particle optics, 2 runs (21 atoms, 96 k-points, spin-polarised): 4.5 min (1 k-point for the optics, 66 empty bands) and 57 min (115 empty bands, k·p interpolation between the k-points) on 16 vCPUs (Intel Xeon).", "Together these used 33 vCPU-hours."]}}